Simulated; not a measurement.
{"formula": "Sc3ZrAl2", "space_group": "P4/mmm", "property": "orbital make-up of the electronic states", "method": {"name": "r²SCAN, with Löwdin's projections of the states", "program": "our DFT code", "known_error": "In our tests on 61 crystals, our DFT code and VASP agreed within 0.05 eV on a centre and 1 point on a share nine times in ten, but another choice of orbitals often changes a share by 10 to 60% of itself, and typically moves a centre by 0.1 eV, or by 0.3 for an early metal's d and 0.7 for a metal's p."}, "notes": ["Our DFT code projects the states on free atoms' orbitals, made orthogonal by Löwdin's method, and our own script averages over energy, so counts and shares are approximate.", "A shell's centre is the mean energy of the middle 80% of its filled states, over all its element's atoms, and its marks are the means around their 10% and 90% points. Its count includes its share of the bonds, so a formally empty shell has one too.", "Energies are from the Fermi level, and states are counted down to −17 eV. A shell may have gaps between its marks, so its centre is a mean and needn't be a level. Weight in a distant band can pull a mark far out, and the centre too.", "Densities of states are of both spins, and are converged to about 5%, except beside narrow peaks and in dips. Those at the Fermi level are averaged over about 0.1 eV, so beside a steep edge they take in its tail.", "The rest of the states lies in shells that aren't named, such as most elements' outer s, or in no orbital, as between the atoms. Most metals' empty p shells aren't projected on, so their neighbours' counts and shares take in part of that weight.", "The d shell of Sc is wide enough to take in part of the neighbours' states, so its weight in the filled states and at the Fermi level can be too high."], "values": {"filled_shells": {"Sc 3d": {"electrons_per_atom": 1.9, "centre_eV": -1.48, "lower_mark_eV": -4.0, "upper_mark_eV": -0.3}, "Zr 4d": {"electrons_per_atom": 3.2, "centre_eV": -1.11, "lower_mark_eV": -2.3, "upper_mark_eV": -0.3}, "Al 3p": {"electrons_per_atom": 2.5, "centre_eV": -2.45, "lower_mark_eV": -5.4, "upper_mark_eV": -0.8}}, "states_at_the_fermi_level_per_eV_per_atom": 0.66, "mean_states_per_eV_per_atom_in_ranges_from_the_fermi_level": {"−1.5 to 0 eV": 0.84, "−0.3 to 0 eV": 0.52, "0 to 0.3 eV": 0.75, "0 to 1.5 eV": 1.07}, "shares_at_the_fermi_level_percent": {"Sc 3d": 53, "Zr 4d": 28, "Al 3p": 10, "the rest": 9}, "states_at_the_fermi_level_per_eV_per_atom_of_its_element": {"Sc 3d": 0.7, "Zr 4d": 1.1, "Al 3p": 0.2}}, "structure": {"cell": {"a": 3.313, "c": 11.394}, "sites": [["Sc", "1a", 0, 0, 0], ["Sc", "2g", 0, 0, 0.3126], ["Zr", "1d", 0.5, 0.5, 0.5], ["Al", "2h", 0.5, 0.5, 0.1561]], "relaxed_in": "r²SCAN", "starting_structure": "a calculated one from the Alexandria database"}, "ground_state": {"method": "r²SCAN", "program": "our DFT code", "energy_above_hull_meV_per_atom": 64, "magnetic_order": "none"}, "notes_on_the_results": {"notes": ["Within 1.5 eV of the Fermi level the density of states, per eV and atom and averaged over about 0.1 eV, is highest (1.93) at +1.30 eV. Within 1.5 eV of the Fermi level it is lowest (0.48) at −0.20 eV."]}, "run_times": {"this_property": ["Our DFT code, r²SCAN single point with density of states (6 atoms, 363 k-points, 2,400-point k-mesh for the density of states): 26 s on 4 vCPUs (AMD EPYC)."]}}